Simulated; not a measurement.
{"formula": "Ni2Sb3Te", "space_group": "Pm", "property": "electric field gradients and quadrupole couplings", "method": {"name": "r²SCAN", "program": "our DFT code", "known_error": "In our tests on 74 crystals, 83 quadrupole couplings of various elements lay typically 10% from the measured ones, and within 25% four times in five, though small ones can be far off."}, "notes": ["The gradients are for atoms at rest. Vzz is the tensor's principal value of largest size. A coupling is the size of eQVzz/h, for the isotope's tabulated quadrupole moment Q (Stone, IAEA, INDC(NDS)-0833, 2021). A site's number counts its element's sites in the structure's order.", "Spin–orbit coupling is left out, which can move the gradients at and beside Sb and Te. In our tests it moved some heavy elements' by next to nothing, and Bi's in Bi₂Se₃ by over half."], "caution": "Some of these results are doubtful; see the notes after them.", "structure": {"cell": {"a": 5.267, "b": 3.908, "c": 6.283, "beta": 90.09}, "sites": [["Ni", "1a", 0, 0, 0], ["Ni", "1b", 0.5004, 0.5, 0.4998], ["Sb", "1a", 0.2212, 0, 0.6369], ["Sb", "1a", 0.7804, 0, 0.3649], ["Sb", "1b", 0.7269, 0.5, 0.8564], ["Te", "1b", 0.2822, 0.5, 0.1372]], "relaxed_in": "r²SCAN", "starting_structure": "a calculated one from the Open Quantum Materials Database"}, "values": {"sites": {"Ni1": {"Vzz_1e21_V_per_m2": 1.27, "asymmetry": 0.13, "isotope": "61Ni", "quadrupole_coupling_size_MHz": 4.97, "highest_NQR_line_MHz": 2.49}, "Ni2": {"Vzz_1e21_V_per_m2": 2.06, "asymmetry": 0.1, "isotope": "61Ni", "quadrupole_coupling_size_MHz": 8.06, "highest_NQR_line_MHz": 4.04}, "Sb1": {"Vzz_1e21_V_per_m2": 8.54, "asymmetry": 0.21, "Vzz_axis": "at 89° to its shortest bond (to Ni)", "isotope": "121Sb", "quadrupole_coupling_size_MHz": 112, "highest_NQR_line_MHz": 33.4}, "Sb2": {"Vzz_1e21_V_per_m2": 8.61, "asymmetry": 0.05, "Vzz_axis": "at 83° to its shortest bond (to Ni)", "isotope": "121Sb", "quadrupole_coupling_size_MHz": 113, "highest_NQR_line_MHz": 33.9}, "Sb3": {"Vzz_1e21_V_per_m2": 23.9, "asymmetry": 0.03, "Vzz_axis": "at 81° to its shortest bond (to Ni)", "isotope": "121Sb", "quadrupole_coupling_size_MHz": 313, "highest_NQR_line_MHz": 94.0}, "Te": {"Vzz_1e21_V_per_m2": -12.1, "asymmetry": 0.77}}}, "ground_state": {"method": "r²SCAN", "program": "our DFT code", "energy_above_hull_meV_per_atom": 13, "magnetic_order": "none"}, "notes_on_the_results": {"notes": ["By Löwdin's projections, Sb1's p orbital along the axis of Vzz holds 1.03 electrons, and the two across it 1.18 each on average; Sb2's p orbital along the axis of Vzz holds 1.03 electrons, and the two across it 1.17 each on average; Sb3's p orbital along the axis of Vzz holds 0.92 electrons, and the two across it 1.16 each on average. These counts move charge from anions to cations, so they compare only between sites with like neighbours, and to about 0.03 electron. In our tests such counts followed large changes of a gradient, but not always those of about 10%.", "The gradient at Ni1 and Ni2 is less sure than the known error says. In our repeats of gradients over 0.3 × 10²¹ V/m² that passed our other checks, our DFT code's and VASP's sizes differed by over a quarter at 17 of 48 sites of Ni and 12 of 44 of Ir, against 4% of all others.", "At Ni1, Ni2 and Te, a coarser mesh of k-points may change the gradient by up to a quarter, or by 0.04 × 10²¹ V/m² where it is small."]}, "run_times": {"this_property": ["Our DFT code, r²SCAN single point with electric field gradients, 2 runs (6 atoms): 23 s (1,344 k-points) and 54 s (2,970 k-points) on 16 vCPUs (AMD EPYC).", "Our DFT code, r²SCAN single point (6 atoms, 672 k-points): 70 s on 4 vCPUs (AMD EPYC).", "Together these used 25 vCPU-minutes."]}}